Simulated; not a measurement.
{"formula": "Tl4PbTe3", "space_group": "I4/mcm", "property": "relaxed structure and ground state", "method": {"name": "r²SCANh", "program": "dft", "in_general": "The crystal is relaxed with density functional theory in a plane-wave PAW code, using r²SCANh, a hybrid of r²SCAN with a tenth of exact exchange, with spin. DFT starts from a learned potential's guess (PET-MAD or PET-OMat) where that lies near the starting structure, and from the starting structure too where the guess goes far. A few collinear magnetic orders are tried wherever a moment survives, and the relaxation keeps the starting symmetry unless such an order lowers it. All this is at 0 K, for perfectly ordered crystals, without zero-point energy, spin–orbit coupling, a Hubbard U or long-range dispersion forces. Here r²SCAN relaxes each crystal first and searches its magnetic orders. r²SCANh then relaxes it again on a coarser k-mesh, and its energy is corrected to the usual mesh by the change that r²SCAN shows between the two. That leaves an error of about 2 meV per atom in an insulator, and up to 20 in a metal. Where both functionals give a crystal no moments and a gap of over 0.15 eV, and r²SCAN shows that the coarser mesh displaces its structure, that is corrected in the same way.", "caveats": ["Spin–orbit coupling, which is left out, may narrow or close this gap. In our tests on 186 insulators with lead, pooled over methods from PBE and r²SCAN to hybrids and G₀W₀, it took 0.3 eV off the gap in the median, and up to 1.4."]}, "values": {"volume_Å3_per_atom": 33.38, "density_g_per_cm3": 8.75, "formation_energy_eV_per_atom": -0.426, "band_gap_eV": 0.75, "least_direct_gap_eV": 0.75, "magnetic_order": "none"}, "structure": {"cell": {"a": 8.946, "c": 13.348}, "sites": [["Tl", "16l", 0.1459, 0.6459, 0.1592], ["Pb", "4c", 0, 0, 0], ["Te", "4a", 0, 0, 0.25], ["Te", "8h", 0.333, 0.833, 0]], "relaxed_in": "r²SCANh", "starting_structure": "a measured one from the Crystallography Open Database", "before_relaxation": {"space_group": "I4/mcm", "cell": {"a": 8.849, "c": 13.059}, "sites": [["Tl", "16l", 0.1476, 0.6476, 0.162], ["Pb", "4c", 0, 0, 0], ["Te", "4a", 0, 0, 0.25], ["Te", "8h", 0.336, 0.836, 0]]}}, "measured": ["Measured at an unlisted temperature: a = 8.849 Å and c = 13.059 Å (Inorganic Materials (USSR) 24, 1265, 1988; COD 1539243). The relaxed volume is 4.5% larger. In the measured cell, the relaxed fractional coordinates put every atom within 0.05 Å of its measured place."], "notes_on_the_results": {"notes": ["Relaxed Tl₄PbTe₃: space group I4/mcm, 16 atoms in the primitive cell, 33.38 Å³ per atom, 8.75 g/cm³", "Neighbours: Tl has 5 Te (1 at 3.18, 2 at 3.52 and 2 at 3.63 Å) and 4 Tl (2 at 3.56, 1 at 3.58 and 1 at 3.69 Å). Pb has 6 Te (4 at 3.33 and 2 at 3.34 Å) [PbTe₆ octahedron]. Te1 has 2 Pb at 3.34 Å and 8 Tl at 3.63 Å. Te2 has 6 Tl (2 at 3.18 and 4 at 3.52 Å) and 2 Pb at 3.33 Å.", "Formation energy: −0.426 eV per atom, from hcp Tl (space group P6_3/mmc), fcc Pb (space group Fm-3m) and trigonal Te (space group P3_121).", "Magnetism: no moments.", "r²SCAN had relaxed the crystal to 33.39 Å³ per atom.", "Band gap (r²SCANh): 0.75 eV, direct, at Γ. Spin–orbit coupling, which is left out, may narrow or close this gap. In our tests on 186 insulators with lead, pooled over methods from PBE and r²SCAN to hybrids and G₀W₀, it took 0.3 eV off the gap in the median, and up to 1.4. On this structure r²SCAN's gap is 0.44 eV, and direct."]}, "run_times": {"this_calculation": ["r²SCAN single point, 3 runs (16 atoms): from 11 s (16 k-points, spin-polarised) to 30 s (128 k-points) on 4 vCPUs, summing to 53 s.", "r²SCAN relaxation, 2 runs (16 atoms, 75 k-points): 6 s (2 steps) and 17 s (5 steps) on 16 vCPUs (AMD EPYC).", "r²SCANh relaxation (16 atoms, 16 k-points, 3 steps): 39 s on 16 vCPUs (AMD EPYC).", "r²SCAN single point with band energies (16 atoms, 75 k-points, bands at 42 k-points): 12 s on 16 vCPUs (AMD EPYC).", "r²SCAN single point with band energies (16 atoms, 75 k-points, bands at 3 k-points): 23 s on 4 vCPUs (Intel Xeon).", "r²SCANh single point (16 atoms, 3×3×3 k-mesh): 51 s on 16 vCPUs (AMD EPYC).", "r²SCANh single point with band energies (16 atoms, 3×3×3 k-mesh, bands at 3 k-points): 49 s on 16 vCPUs (AMD EPYC).", "Together these used 51 vCPU-minutes."]}}